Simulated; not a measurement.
{"formula": "HgIn2Te4", "space_group": "I-42m", "property": "the electronic and static permittivities, Born charges and optical vibrations at Γ", "method": {"name": "the dielectric response, starting from the crystal as relaxed in PBE0", "program": "our DFT code", "run_in": "PBE0", "by_quantity": ["birefringence: PBE0, of the electrons alone, at long wavelengths; in size", "refractive index: PBE0, of the electrons alone, at long wavelengths"], "in_general": "Perturbation theory gives the electronic permittivity and, except in most magnets, the Born charges. Where it can't take the ground state's functional, another stands in. Harmonic vibrations give the ions' part. Against measurements, r²SCAN's electronic permittivity was typically 5% off (HSE06's 2%), at worst 31% high or 66% low, and the top frequency 3%. Across 120 crystals, r²SCAN's static permittivity was typically 4% off below 20, and 21% above. Our DFT code gives the electrons' response and force constants. A repeat uses VASP. Our own scripts take slopes where runs give only forces or Berry phases, impose symmetry and sum rules, find the modes, and apply Gonze and Lee's formulas.", "caveats": ["Our DFT code calculated the response to a field and the vibrations at Γ by perturbation theory in PBE0, for the relaxed crystal. The force constants come from a coarser k-mesh than usual, and are corrected by the change that r²SCAN shows between the two. The field's k-mesh was a little too coarse. So the response is corrected by two thirds of the change that r²SCAN shows from that mesh to a converged one, since HSE06's electronic permittivity changed by about that share in our tests.", "Two orderings of Hg and In have been reported. This is the one in I-42m, and the one in I-4 is calculated apart."]}, "structure": {"cell": {"a": 6.255, "c": 12.824}, "sites": [["Hg", "2a", 0, 0, 0], ["In", "4d", 0, 0.5, 0.25], ["Te", "8i", 0.2749, 0.2749, 0.1155]], "relaxed_in": "PBE0", "starting_structure": "a guess, made by ordering Hg and In as in a defect stannite, in the cell of an entry of the Crystallography Open Database"}, "values": {"electronic_permittivity": 8.59, "static_permittivity": 13.0, "refractive_index": 2.931, "birefringence": 0.005, "lowest_optical_vibration_at_Γ_in_cm⁻¹": 40, "highest_vibration_at_Γ_without_the_longitudinal_shift_in_cm⁻¹": 179, "highest_vibration_at_Γ_with_the_longitudinal_shift_in_cm⁻¹": 193}, "notes_on_the_results": {"notes": ["Our DFT code calculated the response to a field and the vibrations at Γ by perturbation theory in PBE0, for the relaxed crystal. The force constants come from a coarser k-mesh than usual, and are corrected by the change that r²SCAN shows between the two. The field's k-mesh was a little too coarse. So the response is corrected by two thirds of the change that r²SCAN shows from that mesh to a converged one, since HSE06's electronic permittivity changed by about that share in our tests. Uncorrected, its mean is 8.42.", "Electronic permittivity ε∞, with the ions held: 8.60 in the plane of a and b and 8.57 along c, with a mean of 8.59. Well below the gap and above the vibrations, the mean gives a refractive index of 2.931, and the birefringence is 0.005, with the lower index for a field along c.", "Born charges in e, as means over directions: Hg +2.69 (principal values +2.52, +2.52 and +3.04), In +2.82, Te −2.08 (principal values −2.70, −2.41 and −1.14).", "Static permittivity, with the ions free and the cell held: 12.2 in the plane of a and b and 14.5 along c, with a mean of 13.0. Of the 4.37 that the ions add to the mean, 1.33 comes from the vibration at 49 cm⁻¹ (kinetic energy 64% Hg and 33% Te), 1.23 from that at 156 cm⁻¹ (52% Te and 48% In) and 1.01 from that at 118 cm⁻¹ (60% Te and 33% Hg). The polar vibrations' mean frequency, weighted by what each adds and taken over inverse squares, is 76 cm⁻¹.", "Optical vibrations at Γ, without the longitudinal shift, in cm⁻¹: 40* (×2), 49*, 56, 64* (×2), 95, 118* (×2), 119*, 130, 130, 156* (×2), 157* (×2), 171, 179*. Those marked * are infrared-active. The lowest one's kinetic energy is 41% Hg, 34% Te and 25% In, and the highest one's 72% In and 27% Te. With the field that a long polar wave brings, the highest frequency in any direction is 193 cm⁻¹."]}, "run_times": {"this_calculation": ["Our DFT code, PBE0 DFPT Γ-point phonons with their ground state (7 atoms, 32 k-points): 8.6 min on 32 vCPUs (Intel Xeon).", "Our DFT code, r²SCAN DFPT Γ-point phonons with their ground state (7 atoms, 32 k-points): 6.4 min on 4 vCPUs (Intel Xeon).", "Our DFT code, r²SCAN DFPT Γ-point phonons with their ground state (7 atoms, 5×5×5 k-mesh): 1.9 min on 16 vCPUs (AMD EPYC).", "Our DFT code, PBE0 single point (7 atoms, 32 k-points): 37 s on 16 vCPUs (Intel Xeon).", "Our DFT code, PBE0 DFPT permittivity and Born charges with their ground state, 2 runs (7 atoms): 2.9 min (32 k-points) and 9.1 h (147 k-points) on 32 vCPUs.", "Our DFT code, r²SCAN DFPT permittivity and Born charges with their ground state (7 atoms, 32 k-points): 80 s on 4 vCPUs (AMD EPYC).", "Our DFT code, r²SCAN DFPT permittivity and Born charges with their ground state, 2 runs (7 atoms): 1.9 min (5×5×5 k-mesh, 8×8×8 non-uniform k-mesh for the field's response in a reduced basis) and 2.1 min (147 k-points) on 16 vCPUs (AMD EPYC).", "Together these used 299 vCPU-hours."]}}